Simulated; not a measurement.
{"formula": "KI", "space_group": "Fm-3m", "property": "Bader charges", "method": {"name": "r²SCAN+rVV10, with Bader's analysis of the density", "program": "our DFT code", "known_error": "In our tests on over 100 crystals, our DFT code's and VASP's mean charges of an element differed by 0.01 e in the median, and by about 0.3 e at most, in perchlorates, where our DFT code's match a calculation with all the electrons."}, "notes": ["A Bader charge is not an oxidation state: in a salt it's usually smaller, and in an alloy it also counts how the atoms share the space.", "Our own script averages the atoms' charges, and gives any maximum of the density on a bond between two like atoms of a non-metal or metalloid to those atoms.", "The values leave out spin–orbit coupling.", "The remaining notes are on the crystal's structure and ground state.", "The gap of a halide in r²SCAN+rVV10 is typically 25 to 35% too narrow, by our tests.", "With spin–orbit coupling a gap in r²SCAN+rVV10 is usually too narrow, so it needn't be nearer the real one than the gap without."], "caution": "The crystal's structure or ground state is in some doubt; see the notes after the results.", "values": {"mean_charges_e": {"K": 0.83, "I": -0.83}, "mean_basin_volumes_Å3": {"K": 22.9, "I": 63.0}}, "structure": {"cell": {"a": 7.005}, "sites": [["K", "4a", 0, 0, 0], ["I", "4b", 0.5, 0.5, 0.5]], "relaxed_in": "r²SCAN+rVV10", "starting_structure": "a measured one from the Crystallography Open Database"}, "ground_state": {"method": "r²SCAN+rVV10", "program": "our DFT code", "energy_above_hull_meV_per_atom": 0, "magnetic_order": "none"}, "notes_on_the_results": {"notes": ["The remaining notes are on the crystal's structure and ground state.", "Only estimates put some other structures of this formula higher, so one may still be lower. They rest partly on a stored DFT result in our DFT code's r²SCAN, shifted by a fit to the scale of our DFT code's r²SCAN+rVV10, and partly on structures that a learned potential relaxed, and DFT didn't."]}, "run_times": {"this_property": ["Our DFT code, r²SCAN+rVV10 single point with Bader charges (2 atoms, 432 k-points): 4 s on 4 vCPUs (AMD EPYC)."]}}